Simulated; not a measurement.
{"formula": "K3NaW2O8", "space_group": "C2/c", "property": "electric field gradients and quadrupole couplings", "method": {"name": "r²SCAN", "program": "dft", "known_error": "In our tests on 74 crystals, 83 quadrupole couplings of various elements lay typically 10% from the measured ones, and within 25% four times in five, though small ones can be far off."}, "notes": ["The gradients are for atoms at rest. Vzz is the tensor's principal value of largest size. A coupling is the size of eQVzz/h, for the isotope's tabulated quadrupole moment Q (Stone, IAEA, INDC(NDS)-0833, 2021). A site's number counts its element's sites in the structure's order.", "Spin–orbit coupling is left out, which can move the gradients at and beside W. In our tests it moved some heavy elements' by next to nothing, and Bi's in Bi₂Se₃ by over half.", "We haven't compared a gradient at W with measurement, so the known error doesn't cover it.", "The remaining notes are on the crystal's structure and ground state.", "In a wide-gap oxide of Ti, V, Nb, Ta, Mo or W, the gap in r²SCAN is typically 0 to 15% below the measured edge of absorption, by our tests."], "caution": "Some of these results are doubtful; see the notes after them.", "structure": {"cell": {"a": 10.406, "b": 6.04, "c": 15.212, "beta": 90.62}, "sites": [["K", "4e", 0, 0.066, 0.25], ["K", "8f", 0.173, 0.4726, 0.9155], ["Na", "4a", 0, 0, 0], ["W", "8f", 0.1613, 0.4751, 0.6391], ["O", "8f", 0.0721, 0.2257, 0.6243], ["O", "8f", 0.0795, 0.3111, 0.0801], ["O", "8f", 0.1759, 0.4401, 0.2505], ["O", "8f", 0.1858, 0.0529, 0.4116]], "relaxed_in": "r²SCAN", "starting_structure": "a measured one from the Crystallography Open Database"}, "values": {"sites": {"K1": {"Vzz_1e21_V_per_m2": 1.54, "asymmetry": 0.52, "isotope": "39K", "quadrupole_coupling_size_MHz": 2.25, "highest_NQR_line_MHz": 1.18}, "K2": {"Vzz_1e21_V_per_m2": -2.03, "asymmetry": 0.27, "isotope": "39K", "quadrupole_coupling_size_MHz": 2.96, "highest_NQR_line_MHz": 1.5}, "Na": {"Vzz_1e21_V_per_m2": -0.69, "asymmetry": 0.33, "Vzz_axis": "at 48° to its shortest bond (to O)", "isotope": "23Na", "quadrupole_coupling_size_MHz": 1.73, "highest_NQR_line_MHz": 0.88}, "W": {"Vzz_1e21_V_per_m2": -13.0, "asymmetry": 0.99}, "O1": {"Vzz_1e21_V_per_m2": -0.99, "asymmetry": 0.66, "isotope": "17O", "quadrupole_coupling_size_MHz": 0.614, "highest_NQR_line_MHz": 0.172}, "O2": {"Vzz_1e21_V_per_m2": 1.18, "asymmetry": 0.73, "isotope": "17O", "quadrupole_coupling_size_MHz": 0.73, "highest_NQR_line_MHz": 0.202}, "O3": {"Vzz_1e21_V_per_m2": 0.72, "asymmetry": 0.89, "isotope": "17O", "quadrupole_coupling_size_MHz": 0.443, "highest_NQR_line_MHz": 0.119}, "O4": {"Vzz_1e21_V_per_m2": 0.98, "asymmetry": 0.7, "isotope": "17O", "quadrupole_coupling_size_MHz": 0.61, "highest_NQR_line_MHz": 0.17}}}, "ground_state": {"method": "r²SCAN", "program": "dft", "energy_above_hull_meV_per_atom": 4, "magnetic_order": "none"}, "notes_on_the_results": {"notes": ["Where the asymmetry is near 1, Vzz's sign and axis say little."]}, "run_times": {"this_property": ["r²SCAN single point with electric field gradients (28 atoms, 72 k-points): 17 s on 16 vCPUs (AMD EPYC)."]}}